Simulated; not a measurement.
{"formula": "Zr10Ga6N", "space_group": "P-31m", "property": "surface energy and work function", "of": {"face": "(1 0 -1 1)", "termination": "Ga (out of ZrGa), with Zr at 0.80 Å, Zr (out of ZrGa) at 1.41 Å and ZrGa at 1.79 Å beneath it as cut"}, "method": {"name": "r²SCAN on a slab", "program": "dft", "known_error": "In our r²SCAN tests, work functions were 0.2 eV too low on average and up to 0.7 (37 faces of 16 crystals), and five elements' mean surface energies within 21% of measurement; compounds' are untested."}, "notes": ["The surface stress is rough: in our test on one face of a metal, it went from 0.8 to 1.9 N/m with the mesh and the thickness.", "The cut isn't flat, but goes round some atoms.", "The slab is bare and stoichiometric. A learned potential (PET-OMat) chose its cut and starting positions, from which r²SCAN relaxed it, with its middle held. A reconstruction may have been missed, and no other thickness was tried."], "caution": "Some of these results are doubtful; see the notes after them.", "values": {"surface_energy_J_per_m2": 1.97, "work_function_eV": 3.7, "tensile_surface_stress_averaged_over_directions_N_per_m": 1.1, "outer_atoms_move_out_from_slab_middle_A": {"Ga": -0.77}}, "structure": {"cell": {"a": 8.08, "c": 5.714}, "sites": [["Zr", "2c", "1/3", "2/3", 0], ["Zr", "2d", "1/3", "2/3", 0.5], ["Zr", "6k", 0.2333, 0, 0.2387], ["Ga", "6k", 0.3972, 0, 0.7453], ["N", "1a", 0, 0, 0]], "relaxed_in": "r²SCAN", "starting_structure": "a guess, made by putting other elements into another crystal's structure, and relaxing or resizing it with learned potentials", "slab": {"atoms": 51, "thickness_A": 13.3, "surface_cell": {"a": 8.08, "b": 9.9, "gamma": 65.9}}}, "ground_state": {"method": "r²SCAN", "program": "dft", "energy_above_hull_meV_per_atom": 7, "magnetic_order": "none"}, "notes_on_the_results": {"notes": ["Relaxing moves Ga atoms by up to 1.2 Å, so the values are of a face that has rearranged, and may no longer end as it was cut.", "The cut breaks 27.4 Zr–Ga (2.85 to 3.18 Å) and 24.7 Zr–Zr (2.86 to 3.53 Å) bonds per nm², besides 4.1 Ga–Ga (3.26 Å) contacts, for the two new faces together.", "Another cut of this face gives 1.87 J/m²."]}, "run_times": {"this_property": ["The learned potential PET-OMat, first guess at the structure, which DFT may not use (17 atoms): 8 s on 4 vCPUs (AMD EPYC).", "The learned potential PET-OMat, screening and relaxations of candidate slabs, 4 runs (at most 112 atoms): from 59 s (1 face) to 5.2 min (13 faces) on 16 vCPUs, summing to 9.3 min.", "r²SCAN relaxation in a fixed cell, 5 runs (cell with vacuum): from 43 s (34 atoms, 25 k-points, 5 steps) to 2.7 min (51 atoms, 20 k-points, 7 steps) on 16 vCPUs (Intel Xeon), summing to 8.2 min.", "r²SCAN single point, 9 runs: from 24 s (17 atoms, 588 k-points) to 2.6 min (51 atoms, 42 k-points, cell with vacuum) on 16 vCPUs, summing to 12 min.", "Together these used 7.9 vCPU-hours.", "These runs were for 5 cuts of its faces together."]}}